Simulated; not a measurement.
{"formula": "SrRhZn11", "space_group": "C2/m", "property": "plasma frequency and Fermi velocity", "method": {"name": "r²SCAN", "program": "The DFT code and BoltzTraP2 26.3.1", "known_error": "In our tests on 28 metals, its plasma frequencies missed the measured ones by 13% in the median and were mostly too high, most of all in the magnets Fe and FeSn, at 1.7 and 2.6 times the measured."}, "notes": ["BoltzTraP2 interpolated the bands from 6280 irreducible k-points. The sums over the Fermi surface are at 300 K, without spin–orbit coupling. The plasma frequency is Drude's, unscreened. All electrons are taken to have one mean free path λ, which isn't calculated. Correlations that make electrons heavier are left out."], "values": {"plasma_frequency_eV": 4.8, "rms_fermi_velocity_1e5_m_per_s": 6.2, "resistivity_times_mean_free_path_1e-16_ohm_m2": 14.6, "lowest_plasma_frequency_eV": 3.66, "highest_plasma_frequency_eV": 5.54, "resistivity_times_mean_free_path_along_best_axis_1e-16_ohm_m2": 11.9, "resistivity_times_mean_free_path_along_worst_axis_1e-16_ohm_m2": 21.1}, "structure": {"cell": {"a": 5.07, "b": 12.819, "c": 6.864, "beta": 112.39}, "sites": [["Sr", "2a", 0, 0, 0], ["Rh", "2d", 0, 0.5, 0.5], ["Zn", "2c", 0, 0, 0.5], ["Zn", "4e", 0.25, 0.25, 0], ["Zn", "8j", 0.1127, 0.3837, 0.2315], ["Zn", "8j", 0.1996, 0.1758, 0.36]], "relaxed_in": "r²SCAN", "starting_structure": "a calculated one from the Alexandria database"}, "ground_state": {"method": "r²SCAN", "program": "dft", "energy_above_hull_meV_per_atom": 62, "magnetic_order": "none"}, "notes_on_the_results": {"notes": ["The plasma frequency is 5.54 eV at 4° from a, 5.00 at 4° from the normal to the ab plane and 3.66 along b, with a root mean square of 4.80. On their own k-mesh, these sums have 0.36 states per eV and atom at the Fermi level.", "The resistivity times λ is 11.9 × 10⁻¹⁶ Ω m² at 4° from a, 13.6 at 4° from the normal to the ab plane and 21.1 along b, with a harmonic mean of 14.6."]}, "run_times": {"this_property": ["r²SCAN single point with band energies, 12 runs (13 atoms, 240 k-points): from 11 s (bands at 318 k-points) to 84 s (bands at 2,093 k-points) on 16 vCPUs, summing to 8.2 min.", "BoltzTraP2, band interpolation and Boltzmann transport, 4 runs (13 atoms, 6 bands): from 5 s (114 irreducible k-points) to 27 s (2,324 irreducible k-points) on 4 vCPUs (AMD EPYC), summing to 44 s.", "BoltzTraP2, band interpolation and Boltzmann transport (13 atoms, 6 bands, 6,280 irreducible k-points): 92 s on 32 vCPUs (Intel Xeon).", "Together these used 3.0 vCPU-hours."]}}